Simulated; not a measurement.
{"layers_of": "Cp", "formula": "C5H5", "series": "Only the coverage changes.", "abbreviations": {"Cp": "cyclopentadienyl, C5H5"}, "face": "Al₃Ta(110)", "about": "Part of a network of reactions for the thermal atomic layer deposition of Al3Ta on itself. The slab was cut from the crystal at rev-vdW-DF2's lattice (a = 3.846, c = 8.550 Å), and is 8.1 Å thick, with its lowest 57% of atoms held and Al outermost. In rev-vdW-DF2 it had the lowest surface energy of 23 endings of 9 low-index faces that aren't polar, each in its smallest cell, at chemical potentials midway between those of the film's equilibria with its two neighbouring solids. In rev-vdW-DF2's tests of this slab with Cl, CO and an adatom, a finer k-mesh than the energies' moved an energy of adsorption by up to 0.01 eV (0.7%), a wider cell (where the site was the same) by 0.01 eV (0.6%), and more held layers by 0.04 eV (2.3%), where the percentages are of those energies' mean size.", "method": "Plane-wave PAW DFT in our DFT code. rev-vdW-DF2 made the structures and vibrations, from starts that learned potentials proposed, and r²SCAN+rVV10, optB88-vdW and RPBE are single points on those structures. optB88-vdW is close kin to rev-vdW-DF2, so their agreement shows little. RPBE has no dispersion, so it binds large fragments too weakly, to the slab and to each other. A star marks what is adsorbed. Energies are electronic, with no zero-point energy unless they say so. PET-MAD ran with D3 dispersion. The slab is Al88Ta24, with its lowest 64 atoms held, in a cell of 1.86 nm² by 27.5 Å, with a dipole correction. Its k-mesh is 2×2 shifted for structures and 3×3 shifted for energies, which are extrapolated from a Gaussian smearing of 0.2 eV. Each energy had a search for lower electronic states. rev-vdW-DF2's also tested for a magnet, and the other methods have spin only where it found one. Each layer is the lowest that was found with every copy whole and touching the slab, and with no atom of the slab over about 1.8 Å from its site. It has to repeat with the cell, so an order that doesn't fit is missed. Copies may not come within bonding distance, of about 1.25 single bonds, except by metal, Si or B atoms, or as bare P. Nothing here tests a layer against breaking up, or against a compound of the film. The cell holds only a few copies, and some counts can't pack evenly in it. So where the binding jumps, and by how much, depends on the cell as well as on the ligand. ", "known_errors": ["Against 9 binding energies of H, O and small molecules on Ru, Rh and Ir, derived from measurements, the mean absolute error was 0.33 eV (29% of the mean size) in rev-vdW-DF2, 0.49 (43%) in r²SCAN+rVV10, 0.33 (29%) in optB88-vdW and 0.29 (25%) in RPBE. In rev-vdW-DF2, all of them were too strong. RPBE's error is mostly that of NH₃ and two alkanes, which it binds too weakly or not at all. In rev-vdW-DF2, 7 differences between them of over 0.2 eV (0.61 on average) were 25% off, and 100% had the right sign. So rev-vdW-DF2 missed our pass mark (0.2 eV and 25%, with differences under 50% off and 85% right in sign). Trends between faces are barely tested. No measured case had a halogen, a precursor or a large ligand, or was on Mo or a compound.", "Against the 7 densest layers seen in vacuum on Ru and Rh, the mean absolute error was 0.10 of a layer (17% of the mean size) in rev-vdW-DF2, 0.14 (23%) in r²SCAN+rVV10, 0.10 (17%) in optB88-vdW and 0.08 (14%) in RPBE. Ours end where one more molecule binds by under 30 kT, partly at assumed temperatures, and Cl's and Br's were 56% and 31% too dense in rev-vdW-DF2, though slow sticking may limit the measured ones. Against 2 measured falls of binding with coverage on Ru, the mean absolute error was 0.18 eV (41% of the mean size) in rev-vdW-DF2, 0.15 (34%) in r²SCAN+rVV10, 0.18 (40%) in optB88-vdW and 0.07 (16%) in RPBE. So rev-vdW-DF2 met our pass mark (20% in the layers, and 0.2 eV and 50% in the falls). No measured case was of a large ligand, or on Mo or a compound.", "For 42 random fragments and faces, a search twice as long from another seed differed by 0.010 eV a copy on average over 216 counts (4% of their mean change with coverage), and 0.24 at worst, where no atom of the slab had moved by over 0.8 Å. Where one had, it was 0.037 eV a copy on average over 69 counts (11% of their mean change with coverage), and 0.23 at worst.", "In 54 random cases with no spin in the narrower cells, VASP's r²SCAN+rVV10 gave the changes in a copy's mean energy with coverage within 0.011 eV of this program's on average (2.4% of their mean size), and 0.05 eV at worst."], "search": "At each count the learned potential PET-MAD began 80 to 144 relaxations, of ordered and random arrangements and of changes to the lowest. Another learned potential also ranked the lowest, with short anneals. DFT relaxed up to 5 of each count, and a lower one may exist.", "reaction": "5 CH4(g) → (Cp)* + 7.5 H2(g)", "how_to_read": "A further copy's energy is the mean for those added since the row before. Structures have z from the clean slab's highest atom, and leave out H. Distances between copies leave out H.", "clean_face_in_rev-vdW-DF2": {"sides_Å": [[13.84, 0.0], [-3.27, 13.44]], "repeats_of_its_smallest_cell": 8, "work_function_eV": 4.01, "highest_atoms_Å": "Ta 7.92 10.08 -1.26; Ta -1.63 6.72 -1.26; Ta 3.15 8.40 -1.26; Ta 7.42 5.04 -1.26; Ta 11.70 1.68 -1.26; Ta 2.64 3.36 -1.26; Ta 6.92 0.00 -1.26; Ta -1.13 11.76 -1.26; Al 5.79 11.76 -1.05; Al 10.06 8.40 -1.05; Al 1.01 10.08 -1.05; Al 5.28 6.72 -1.05; Al 9.56 3.36 -1.05; Al 0.50 5.04 -1.05; Al 4.78 1.68 -1.05; Al 0.00 0.00 -1.05; Al 3.40 10.92 0.00; Al 7.67 7.56 0.00; Al -1.38 9.24 0.00; Al 2.89 5.88 0.00; Al 7.17 2.52 0.00; Al 11.95 4.20 0.00; Al 2.39 0.84 0.00; Al 8.18 12.60 0.00; Al 5.54 9.24 0.00; Al 9.81 5.88 0.00; Al 0.76 7.56 0.00; Al 5.03 4.20 0.00; Al 9.31 0.84 0.00; Al 0.25 2.52 0.00; Al 1.26 12.60 0.00; Al 10.31 10.92 0.00"}, "layers": [{"copies": 1, "per_nm²": 0.5, "each_further_copy_eV": {"rev-vdW-DF2": 4.91, "r²SCAN+rVV10": 5.67, "optB88-vdW": 4.84, "RPBE": 6.17, "range": "1.33 eV, 25% of their mean size (0.83 eV without RPBE)", "signs": "agree"}, "in_rev-vdW-DF2": {"copies_by_their_bonds": {"C to 1 Al (×2)": 1}, "bonds_to_the_slab_Å": {"C–Al": "2.28 to 2.32"}, "mean_bader_charge_e": -0.76, "work_function_eV": 4.04, "largest_move_of_a_slab_atom_Å": 0.16, "structure_Å": "C 7.75 7.37 2.46; C 7.38 6.01 2.76; C 8.53 5.23 2.74; C 9.65 6.07 2.42; C 9.16 7.41 2.30"}}, {"copies": 2, "per_nm²": 1.1, "each_further_copy_eV": {"rev-vdW-DF2": 4.94, "r²SCAN+rVV10": 5.71, "optB88-vdW": 4.87, "RPBE": 6.21, "range": "1.34 eV, 25% of their mean size (0.84 eV without RPBE)", "signs": "agree"}, "mean_of_all_copies_eV": {"rev-vdW-DF2": 4.92, "r²SCAN+rVV10": 5.69, "optB88-vdW": 4.86, "RPBE": 6.19}, "in_rev-vdW-DF2": {"copies_by_their_bonds": {"C to 1 Al (×2)": 2}, "bonds_to_the_slab_Å": {"C–Al": "2.28 to 2.33"}, "to_the_nearest_other_copy_Å": "6.38", "mean_bader_charge_e": -0.76, "work_function_eV": 4.07, "largest_move_of_a_slab_atom_Å": 0.16, "structure_Å": "C 7.39 6.00 2.76; C 7.74 7.36 2.47; C 9.15 7.42 2.30; C 9.66 6.09 2.42; C 8.55 5.23 2.74; C -1.17 12.74 2.76; C -0.80 14.09 2.47; C 0.61 14.13 2.30; C 1.10 12.79 2.42; C -0.03 11.95 2.74"}}, {"copies": 3, "per_nm²": 1.6, "each_further_copy_eV": {"rev-vdW-DF2": 5.0, "r²SCAN+rVV10": 5.8, "optB88-vdW": 4.91, "RPBE": 6.34, "range": "1.43 eV, 26% of their mean size (0.89 eV without RPBE)", "signs": "agree"}, "mean_of_all_copies_eV": {"rev-vdW-DF2": 4.95, "r²SCAN+rVV10": 5.73, "optB88-vdW": 4.87, "RPBE": 6.24}, "in_rev-vdW-DF2": {"copies_by_their_bonds": {"C to 1 Al (×2)": 3}, "bonds_to_the_slab_Å": {"C–Al": "2.28 to 2.34"}, "to_the_nearest_other_copy_Å": "4.34", "mean_bader_charge_e": -0.77, "work_function_eV": 4.14, "largest_move_of_a_slab_atom_Å": 0.16, "structure_Å": "C 9.32 7.28 2.31; C 9.60 5.89 2.47; C 8.36 5.23 2.75; C 7.34 6.17 2.74; C 7.91 7.45 2.42; C 9.96 -0.69 2.31; C 9.46 0.65 2.42; C 10.58 1.50 2.74; C 11.73 0.73 2.76; C 11.38 -0.63 2.47; C 0.75 14.01 2.31; C -0.66 14.19 2.42; C -1.22 12.90 2.74; C -0.20 11.96 2.76; C 1.04 12.63 2.48"}}, {"copies": 4, "per_nm²": 2.2, "each_further_copy_eV": {"rev-vdW-DF2": 5.02, "r²SCAN+rVV10": 5.83, "optB88-vdW": 4.93, "RPBE": 6.37, "range": "1.44 eV, 26% of their mean size (0.90 eV without RPBE)", "signs": "agree"}, "mean_of_all_copies_eV": {"rev-vdW-DF2": 4.97, "r²SCAN+rVV10": 5.75, "optB88-vdW": 4.89, "RPBE": 6.27}, "in_rev-vdW-DF2": {"copies_by_their_bonds": {"C to 1 Al (×2)": 4}, "bonds_to_the_slab_Å": {"C–Al": "2.29 to 2.33"}, "to_the_nearest_other_copy_Å": "4.31 to 4.34", "mean_bader_charge_e": -0.77, "work_function_eV": 4.21, "largest_move_of_a_slab_atom_Å": 0.15, "structure_Å": "C 2.26 1.00 2.45; C 2.70 2.34 2.75; C 1.60 3.18 2.74; C 0.43 2.40 2.44; C 0.84 1.04 2.31; C 8.72 2.32 2.31; C 7.30 2.37 2.45; C 6.85 1.03 2.75; C 7.95 0.19 2.74; C 9.12 0.96 2.44; C 0.18 9.03 2.31; C 0.57 7.66 2.45; C -0.62 6.91 2.75; C -1.70 7.77 2.74; C -1.24 9.10 2.44; C 6.17 7.73 2.31; C 7.59 7.75 2.47; C 7.97 9.10 2.75; C 6.84 9.90 2.74; C 5.70 9.07 2.43"}}, {"copies": 5, "per_nm²": 2.7, "each_further_copy_eV": {"rev-vdW-DF2": 5.77, "r²SCAN+rVV10": 6.54, "optB88-vdW": 5.62, "RPBE": 7.56, "range": "1.94 eV, 30% of their mean size (0.92 eV without RPBE)", "signs": "agree"}, "mean_of_all_copies_eV": {"rev-vdW-DF2": 5.13, "r²SCAN+rVV10": 5.91, "optB88-vdW": 5.03, "RPBE": 6.53}, "in_rev-vdW-DF2": {"copies_by_their_bonds": {"C to 1 Al (×2)": 3, "C to 1 Al (×3)": 2}, "bonds_to_the_slab_Å": {"C–Al": "2.24 to 2.55"}, "to_the_nearest_other_copy_Å": "3.36 to 3.55", "mean_bader_charge_e": -0.75, "work_function_eV": 4.22, "largest_move_of_a_slab_atom_Å": 0.16, "structure_Å": "C 5.30 8.95 2.53; C 3.96 8.54 2.80; C 3.14 9.65 2.73; C 3.93 10.79 2.37; C 5.29 10.34 2.28; C -0.50 12.38 3.36; C 0.84 12.46 2.92; C 1.03 13.69 2.25; C -0.24 14.39 2.26; C -1.15 13.55 2.98; C 13.24 4.15 2.30; C 13.82 2.84 2.40; C 12.75 1.94 2.72; C 11.56 2.64 2.75; C 11.84 4.02 2.48; C 9.66 9.69 2.67; C 10.04 8.35 2.86; C 11.43 8.26 2.66; C 11.93 9.53 2.28; C 10.79 10.45 2.29; C 6.81 2.85 2.38; C 7.78 3.87 2.64; C 7.13 5.10 2.74; C 5.74 4.89 2.60; C 5.51 3.51 2.38"}}, {"copies": 6, "per_nm²": 3.2, "each_further_copy_eV": {"rev-vdW-DF2": 5.65, "r²SCAN+rVV10": 6.33, "optB88-vdW": 5.59, "RPBE": 7.68, "range": "2.09 eV, 33% of their mean size (0.74 eV without RPBE)", "signs": "agree"}, "mean_of_all_copies_eV": {"rev-vdW-DF2": 5.21, "r²SCAN+rVV10": 5.98, "optB88-vdW": 5.13, "RPBE": 6.72}, "in_rev-vdW-DF2": {"copies_by_their_bonds": {"C to 1 Al (×2)": 4, "C to 1 Al (×3)": 2}, "bonds_to_the_slab_Å": {"C–Al": "2.22 to 2.54"}, "to_the_nearest_other_copy_Å": "3.20 to 3.37", "mean_bader_charge_e": -0.75, "work_function_eV": 4.25, "largest_move_of_a_slab_atom_Å": 0.14, "structure_Å": "C -1.52 6.83 2.77; C -0.13 6.76 2.59; C 0.35 8.06 2.27; C -0.80 8.95 2.29; C -1.93 8.16 2.63; C 3.83 -1.15 3.00; C 4.42 -0.11 2.21; C 3.44 0.95 2.13; C 2.30 0.54 2.85; C 2.54 -0.76 3.36; C 7.56 0.79 3.36; C 8.90 0.68 2.96; C 9.27 1.85 2.26; C 8.10 2.72 2.24; C 7.07 2.04 2.94; C 2.85 4.71 3.07; C 3.15 5.93 2.39; C 4.54 5.91 2.09; C 5.07 4.66 2.51; C 4.01 3.95 3.16; C 10.27 11.10 2.42; C 9.10 10.54 3.02; C 8.12 11.52 3.06; C 8.62 12.71 2.45; C 9.98 12.46 2.11; C 5.50 9.46 2.54; C 4.38 8.91 3.22; C 3.33 9.81 3.15; C 3.75 10.96 2.41; C 5.13 10.75 2.08"}}, {"copies": 7, "per_nm²": 3.8, "each_further_copy_eV": {"rev-vdW-DF2": 5.7, "r²SCAN+rVV10": 6.45, "optB88-vdW": 5.57, "RPBE": 7.52, "range": "1.95 eV, 31% of their mean size (0.88 eV without RPBE)", "signs": "agree"}, "mean_of_all_copies_eV": {"rev-vdW-DF2": 5.28, "r²SCAN+rVV10": 6.04, "optB88-vdW": 5.19, "RPBE": 6.84}, "in_rev-vdW-DF2": {"copies_by_their_bonds": {"C to 1 Al (×2)": 7}, "bonds_to_the_slab_Å": {"C–Al": "2.21 to 2.39"}, "to_the_nearest_other_copy_Å": "3.18 to 3.32", "mean_bader_charge_e": -0.75, "work_function_eV": 4.22, "largest_move_of_a_slab_atom_Å": 0.13, "structure_Å": "C -1.26 7.26 3.24; C 0.12 7.21 2.96; C 0.49 8.40 2.28; C -0.71 9.22 2.18; C -1.76 8.49 2.79; C 4.54 -0.50 2.43; C 4.06 0.80 2.07; C 2.71 0.90 2.49; C 2.38 -0.30 3.19; C 3.49 -1.14 3.16; C 7.50 0.77 3.46; C 8.79 0.56 2.95; C 9.19 1.69 2.20; C 8.09 2.65 2.26; C 7.08 2.05 3.06; C 2.95 4.84 3.16; C 3.27 6.04 2.44; C 4.63 5.94 2.05; C 5.12 4.66 2.44; C 4.06 4.01 3.16; C 10.30 11.19 2.38; C 9.20 10.57 3.06; C 8.16 11.49 3.15; C 8.56 12.70 2.48; C 9.91 12.52 2.07; C -0.97 4.27 2.12; C 0.08 3.28 2.24; C -0.41 2.27 3.11; C -1.72 2.58 3.48; C -2.07 3.81 2.89; C 5.29 9.09 2.91; C 4.01 9.09 3.49; C 3.34 10.25 3.09; C 4.18 10.99 2.21; C 5.43 10.24 2.11"}}, {"copies": 8, "per_nm²": 4.3, "each_further_copy_eV": {"rev-vdW-DF2": 6.39, "r²SCAN+rVV10": 7.19, "optB88-vdW": 6.24, "RPBE": 8.18, "range": "1.94 eV, 28% of their mean size (0.95 eV without RPBE)", "signs": "agree"}, "mean_of_all_copies_eV": {"rev-vdW-DF2": 5.42, "r²SCAN+rVV10": 6.19, "optB88-vdW": 5.32, "RPBE": 7.0}, "in_rev-vdW-DF2": {"copies_by_their_bonds": {"C to 1 Al (×2)": 5, "C to 1 Al (×3)": 2, "C to 1 Al": 1}, "bonds_to_the_slab_Å": {"C–Al": "2.18 to 2.53"}, "to_the_nearest_other_copy_Å": "3.16 to 3.31", "mean_bader_charge_e": -0.74, "work_function_eV": 4.35, "largest_move_of_a_slab_atom_Å": 0.33, "structure_Å": "C -1.16 7.37 3.29; C 0.20 7.29 2.96; C 0.57 8.44 2.21; C -0.61 9.29 2.14; C -1.65 8.60 2.82; C 4.07 -1.20 2.96; C 4.45 -0.09 2.16; C 3.35 0.86 2.21; C 2.35 0.29 3.04; C 2.78 -0.98 3.47; C 7.48 0.69 3.50; C 8.80 0.56 3.04; C 9.11 1.66 2.20; C 7.93 2.52 2.19; C 6.96 1.90 3.02; C 2.93 4.89 3.14; C 3.31 6.05 2.38; C 4.70 5.90 2.06; C 5.12 4.63 2.53; C 4.02 4.04 3.23; C 10.34 11.31 2.37; C 9.26 10.70 3.08; C 8.19 11.57 3.10; C 8.55 12.76 2.40; C 9.91 12.62 2.00; C 9.43 5.11 3.51; C 9.62 5.95 4.57; C 9.27 7.29 4.18; C 8.85 7.27 2.87; C 8.97 5.89 2.35; C -0.22 4.16 2.03; C 0.35 2.90 2.38; C -0.63 2.20 3.16; C -1.78 2.97 3.22; C -1.56 4.18 2.50; C 5.64 9.46 2.50; C 4.56 8.93 3.26; C 3.50 9.83 3.22; C 3.88 10.96 2.42; C 5.24 10.75 2.02"}}, {"copies": 9, "per_nm²": 4.8, "each_further_copy_eV": {"rev-vdW-DF2": 8.5, "r²SCAN+rVV10": 9.36, "optB88-vdW": 8.32, "RPBE": 10.41, "range": "2.09 eV, 23% of their mean size (1.04 eV without RPBE)", "signs": "agree"}, "mean_of_all_copies_eV": {"rev-vdW-DF2": 5.76, "r²SCAN+rVV10": 6.54, "optB88-vdW": 5.65, "RPBE": 7.38}, "in_rev-vdW-DF2": {"copies_by_their_bonds": {"C to 1 Al (×2)": 4, "C to 1 Al": 3, "C to 1 Al (×3)": 2}, "bonds_to_the_slab_Å": {"C–Al": "2.06 to 2.53"}, "to_the_nearest_other_copy_Å": "3.01 to 3.19", "mean_bader_charge_e": -0.73, "work_function_eV": 4.43, "largest_move_of_a_slab_atom_Å": 0.31, "structure_Å": "C 5.58 4.02 4.53; C 4.92 3.37 3.53; C 4.86 4.24 2.34; C 5.53 5.48 2.78; C 5.98 5.32 4.06; C 5.28 9.13 2.79; C 5.27 10.37 2.11; C 3.95 10.96 2.27; C 3.21 10.05 3.09; C 4.01 8.94 3.38; C -1.39 9.87 4.39; C -2.13 8.64 4.38; C -2.09 8.10 3.12; C -1.30 8.98 2.26; C -0.87 10.07 3.13; C 13.58 4.33 2.00; C 14.19 3.08 2.34; C 13.25 2.38 3.16; C 12.08 3.12 3.25; C 12.26 4.34 2.52; C 4.41 -0.52 3.17; C 4.46 0.39 2.09; C 3.18 1.10 2.07; C 2.42 0.58 3.16; C 3.16 -0.40 3.81; C 9.40 5.32 3.54; C 9.31 6.23 4.56; C 8.78 7.46 4.04; C 8.53 7.30 2.71; C 8.93 5.93 2.29; C 7.38 1.40 3.14; C 8.49 0.58 3.09; C 9.52 1.23 2.33; C 9.01 2.51 1.97; C 7.67 2.61 2.42; C 9.75 10.57 2.64; C 8.40 10.74 2.98; C 8.04 12.07 2.72; C 9.15 12.74 2.15; C 10.25 11.80 2.12; C 1.27 6.07 4.11; C 0.83 7.25 3.48; C 1.54 7.43 2.28; C 2.54 6.34 2.20; C 2.32 5.54 3.38"}}, {"copies": 10, "per_nm²": 5.4, "each_further_copy_eV": {"rev-vdW-DF2": 8.41, "r²SCAN+rVV10": 9.14, "optB88-vdW": 8.33, "RPBE": 10.6, "range": "2.27 eV, 25% of their mean size (0.81 eV without RPBE)", "signs": "agree"}, "mean_of_all_copies_eV": {"rev-vdW-DF2": 6.03, "r²SCAN+rVV10": 6.8, "optB88-vdW": 5.92, "RPBE": 7.7}, "in_rev-vdW-DF2": {"copies_by_their_bonds": {"C to 1 Al": 5, "C to 1 Al (×2)": 2, "C to 1 Al (×2); C to 2 Al": 2, "C to 1 Al (×2); C to 2 Al and 1 Ta; H to 1 Ta": 1}, "bonds_to_the_slab_Å": {"C–Al": "2.10 to 2.50", "C–Ta": "2.44", "H–Ta": "1.96"}, "to_the_nearest_other_copy_Å": "2.86 to 3.12", "work_function_eV": 4.38, "largest_move_of_a_slab_atom_Å": 0.35, "structure_Å": "C -0.73 10.88 4.01; C -1.28 9.60 4.36; C -1.12 8.75 3.29; C -0.50 9.48 2.18; C -0.30 10.83 2.71; C 6.17 4.73 4.09; C 6.25 5.05 2.76; C 4.90 5.26 2.21; C 4.02 5.05 3.37; C 4.78 4.75 4.47; C 5.33 9.10 3.11; C 6.22 9.34 2.01; C 7.36 8.41 2.21; C 7.10 7.71 3.41; C 5.84 8.09 3.92; C 13.56 4.16 1.90; C 14.02 2.87 2.29; C 12.96 2.26 3.03; C 11.88 3.14 3.08; C 12.22 4.33 2.36; C 3.81 11.74 1.92; C 3.24 12.80 1.09; C 2.11 13.30 1.86; C 2.07 12.62 3.11; C 3.07 11.68 3.14; C 9.42 4.99 3.49; C 10.04 5.49 4.60; C 10.53 6.81 4.30; C 10.20 7.12 3.01; C 9.49 5.98 2.40; C 1.71 1.22 4.60; C 1.58 0.39 3.53; C 2.54 0.78 2.47; C 3.24 1.94 3.06; C 2.72 2.20 4.30; C 10.30 11.22 2.35; C 9.28 10.67 3.18; C 8.19 11.54 3.20; C 8.49 12.67 2.40; C 9.82 12.50 1.90; C 7.10 1.98 3.10; C 7.71 0.93 3.81; C 8.95 0.66 3.24; C 9.17 1.54 2.13; C 7.97 2.40 2.06; C 2.24 8.21 3.96; C 2.42 7.92 2.63; C 1.48 6.85 2.24; C 0.79 6.50 3.50; C 1.25 7.32 4.50"}}], "denser_layers": "The search stopped once further copies bound over 3.5 eV more weakly than a lone one on PET-MAD. The last rows may lie past any real saturation.", "whether_the_methods_agree_on_further_copies": {"margin_eV": 0.05, "on_each_member's_sign": {"agree": 10, "disagree": 0}, "on_each_pair's_order": {"agree": 38, "disagree": 3, "too_close_to_tell": 4}}, "run_times": ["a search for a fragment's layers with the learned potential PET-MAD (212 atoms): 7,918 s on 16 vCPUs (AMD EPYC).", "anneals by molecular dynamics, and relaxations with a learned potential, and not DFT, 10 runs (122 to 212 atoms): 111 to 142 s each on one shared H100.", "relaxations with a learned potential, and not DFT, 10 runs (122 to 212 atoms): 2 to 4 s each on one shared H100.", "rev-vdW-DF2 relaxation of a slab in our DFT code, 42 runs (112 to 212 atoms): 74 to 1,558 s each on 16 vCPUs (AMD EPYC).", "rev-vdW-DF2 single point on a slab in our DFT code, with a search for lower electronic states, 6 runs (112 to 152 atoms): 42 to 577 s each on 16 vCPUs (AMD EPYC).", "r²SCAN+rVV10 single point on a slab in our DFT code, with a search for lower electronic states, 9 runs (112 to 192 atoms): 231 to 452 s each on 16 vCPUs (AMD EPYC).", "optB88-vdW single point on a slab in our DFT code, with a search for lower electronic states, 9 runs (112 to 192 atoms): 87 to 209 s each on 16 vCPUs (AMD EPYC).", "RPBE single point on a slab in our DFT code, with a search for lower electronic states, 9 runs (112 to 192 atoms): 77 to 149 s each on 16 vCPUs (AMD EPYC, Intel Xeon).", "a run of our DFT code that needed more memory, 4 runs (162 to 192 atoms): 249 to 470 s each on 16 vCPUs (AMD EPYC, Intel Xeon).", "rev-vdW-DF2 single point on a slab in our DFT code, with a search for lower electronic states, 6 runs (162 to 212 atoms): 188 to 877 s each on 32 vCPUs (AMD EPYC, Intel Xeon).", "r²SCAN+rVV10 single point on a slab in our DFT code, with a search for lower electronic states, 2 runs (202 to 212 atoms): 203 to 310 s each on 32 vCPUs (Intel Xeon).", "optB88-vdW single point on a slab in our DFT code, with a search for lower electronic states, 2 runs (202 to 212 atoms): 74 to 80 s each on 32 vCPUs (AMD EPYC).", "RPBE single point on a slab in our DFT code, with a search for lower electronic states, 2 runs (202 to 212 atoms): 51 to 58 s each on 32 vCPUs (AMD EPYC)."]}